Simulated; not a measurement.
{"material": "amorphous In₄₁Sn₄₀Ga₁₉ oxide", "nominal_atomic_percent": {"Ga": 7.04, "In": 15.19, "O": 62.96, "Sn": 14.81}, "how_its_cells_were_made": "The learned potential PET-MAD-S 1.6 cooled 6 melts of about 99 atoms (starting temperature 3400 to 4100 K) at 74 to 91 K/ps, with its pressure corrected to DFT's, to 45% of their starting temperature, and then to 300 K in a few ps. VASP, in r²SCAN+rVV10 without spin, then relaxed each glass's atoms and volume at 0 K. Springs kept the hot anions from pairing. So fast a quench leaves more disorder than a real glass has, and the composition may really crystallise or unmix.", "cell": "Number 1 of 6. One cell's values scatter about the glass's.", "atoms_in_the_cell": {"Ga": 7, "In": 15, "O": 63, "Sn": 15}, "structure": {"method": "A learned potential's quench, last relaxed in r²SCAN+rVV10 by our DFT code.", "cubic_cell_side_angstrom": 10.834, "positions_angstrom": {"Ga": [[5.88, 7.56, 9.44], [2.35, 4.72, 6.79], [5.79, 10.38, 0.21], [10.6, 6.27, 7.37], [2.88, 7.8, 7.95], [5.18, 2.39, 0.96], [7.99, 0.44, 2.29]], "In": [[5.24, 0.35, 4.04], [5.44, 2.71, 6.52], [7.91, 9.03, 4.91], [0.49, 4.46, 3.71], [2.43, 0.1, 9.92], [0.31, 2.14, 1.42], [10.49, 5.52, 0.98], [0.15, 8.4, 2.76], [8.6, 9.04, 8.37], [0.51, 3.54, 8.98], [5.2, 4.99, 3.2], [3.52, 7.76, 0.62], [6.03, 5.97, 6.53], [3.02, 4.77, 0.98], [3.49, 7.66, 4.0]], "O": [[2.47, 8.44, 9.63], [5.12, 2.47, 4.5], [9.67, 3.72, 1.97], [9.88, 8.23, 0.91], [1.82, 9.05, 1.64], [5.81, 7.67, 0.49], [8.26, 5.86, 0.74], [4.9, 0.81, 1.92], [8.14, 7.87, 3.01], [0.25, 4.36, 7.04], [10.44, 6.32, 3.0], [7.36, 9.93, 1.14], [10.25, 5.16, 9.78], [7.17, 9.17, 6.86], [9.64, 4.7, 4.88], [8.81, 5.48, 7.56], [1.54, 8.22, 4.37], [4.3, 4.79, 7.05], [4.74, 7.9, 7.83], [7.91, 7.57, 9.7], [6.51, 1.02, 7.38], [7.47, 7.02, 5.43], [7.87, 3.56, 10.26], [9.13, 2.45, 8.09], [4.82, 6.3, 4.78], [7.3, 4.97, 3.22], [10.67, 2.09, 10.24], [5.78, 4.17, 1.25], [3.14, 2.29, 6.28], [9.96, 9.64, 4.36], [3.83, 0.17, 8.39], [10.42, 7.72, 8.62], [0.42, 10.18, 10.01], [5.81, 3.17, 8.53], [3.85, 5.97, 10.21], [6.15, 9.49, 9.39], [1.81, 6.49, 7.23], [0.9, 2.36, 3.66], [9.85, 0.69, 2.44], [10.14, 7.38, 5.92], [1.35, 1.2, 8.2], [6.26, 5.82, 8.78], [2.06, 1.03, 0.95], [3.02, 0.7, 3.86], [4.46, 10.43, 5.9], [7.03, 4.07, 6.14], [1.2, 4.15, 1.61], [8.49, 0.17, 9.38], [7.26, 10.71, 3.93], [1.03, 0.15, 5.51], [7.22, 2.02, 1.9], [5.98, 1.27, 10.44], [4.37, 9.3, 3.13], [3.69, 3.61, 2.65], [1.33, 6.7, 0.51], [9.16, 1.97, 5.36], [10.01, 10.11, 7.24], [2.22, 4.48, 4.92], [2.12, 9.24, 7.02], [2.43, 4.05, 8.56], [3.99, 9.87, 0.31], [3.67, 6.42, 2.25], [3.82, 3.15, 10.68]], "Sn": [[10.42, 0.93, 4.38], [5.51, 10.09, 7.58], [2.65, 0.41, 6.73], [0.54, 8.22, 10.3], [8.21, 5.42, 9.48], [7.75, 3.88, 1.51], [4.38, 4.38, 9.12], [10.32, 0.68, 8.75], [7.32, 1.89, 9.08], [8.62, 6.18, 4.07], [3.11, 10.58, 2.09], [8.99, 3.65, 6.44], [0.43, 9.02, 5.94], [7.81, 7.92, 1.0], [3.02, 2.66, 4.26]]}}, "density": {"method": "The volume that VASP's r²SCAN+rVV10 gave after the learned potential's quench.", "known_error": "It was 4% from the measured density (root mean square) in 45 oxide glasses and dense films.", "g_per_cm3": 6.53}, "thermal_conductivity": {"method": "Calculated by the harmonic theory of Allen and Feldman, in r²SCAN+rVV10 without spin, by our plane-wave PAW DFT code. That relaxed the cell's atoms again at its volume, to 0.003 eV/Å, and found its force constants by perturbation theory, at 500 eV and Γ. They were interpolated to 4×4×4 wavevectors, with the long-ranged forces of the Born charges. A mode's diffusivity sums its couplings to the others by the heat flux, and we gave that sum's delta function a Gaussian's standard deviation of 1 meV, which is four spacings of the lower half of the modes. The modes have Bose–Einstein statistics, and the structure is frozen at every temperature. Anharmonicity, the long free paths of sound waves, any electrons' heat and a film's interfaces are left out.", "known_error": "It usually reads low, and it failed its check on films. For about 55 bulk oxide glasses at room temperature, it gave a median 0.8 of the measured value, and 0.65 to 1.1 for eight in ten. About a quarter of those were measured as diffusivities, which we multiplied by our own heat capacities. For 19 oxide and nitride films the median was 0.8 too, but that range was 0.5 to 1.6, and it predicted the changes between one laboratory's films no better than assuming none. In–Zn and In–Ga–Zn oxides read 0.45 to 0.75, and no oxide of Hf or Zr could be checked. Other temperatures are nearly unchecked, and the cold values can be much lower still, as Si₃N₄'s was at 100 K.", "at_300_k_w_per_m_k": 0.8, "along_x_y_and_z_at_300_k_w_per_m_k": [0.844, 0.749, 0.807], "by_temperature_w_per_m_k": {"100 K": 0.432, "150 K": 0.577, "200 K": 0.679, "250 K": 0.75, "300 K": 0.8, "400 K": 0.861, "500 K": 0.895, "600 K": 0.915}}, "dielectric_response": {"method": "Perturbation theory in r²SCAN+rVV10 by our DFT code, on a shifted 2×2×2 mesh, with the ions' part from the harmonic modes at Γ. One soft mode can dominate that part in a cell.", "known_error": "These weren't themselves checked against measurements. In 356 oxide cells both constants were a median 2% above those of a method in VASP, whose static constant erred by about 25% against measured oxides. That one was 1.6 to 1.8 times too high for five of nine films with much La or Zr, and only 0.4 to 0.6 of the four highest measured constants, those of Nb₂O₅, SrTa₂O₆, LaLuO₃ and a bismuth borate.", "electronic_dielectric_constant": 4.24, "static_dielectric_constant": 14.6, "mean_born_charges_e": {"Ga": 3.12, "In": 3.32, "O": -2.1, "Sn": 4.06}}, "run_times": ["r²SCAN+rVV10 relaxation, perturbation theory with a field and Allen–Feldman sums in our DFT code (100 atoms): 812 s on 16 vCPUs (AMD EPYC)."]}